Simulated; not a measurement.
{"series": "V on C's site in different crystals, at a charge of +1, as a scatterer of heat", "what_changes": "the host, in order of its own conductivity", "about": "These values are gathered from the members' own records, and the series may have further members that aren't given here. A pair of members is compared in the methods that have both. The methods disagree on it if two put it in opposite orders, each by more than any stated margin, and it's otherwise too close to tell if one is within that margin. Signs are counted likewise. A percentage is null where the mean size is within the margin. Agreement between methods doesn't show that they're right.", "quantities": [{"quantity": "the thermal resistivity that 1e20 defects per cm³ add at 300 K, in m K/kW", "methods_and_checks": ["Each value is from VASP's force constants in that method, our T-matrix for one defect, and phono3py's Boltzmann equation, with our own sum over the three lowest branches. HSE06 and PBEsol take part of their force constants from r²SCAN, so the three aren't independent. Scattering by free carriers is left out, and for dopants that give them the measured added resistivity is typically four times r²SCAN's. For other impurities r²SCAN's is typically off by a factor of 1.6, either way. Both missed our pass mark of 1.5. Defects nearly always lower the conductivity, so the tally of signs says little here."], "members": [{"member": "3C-SiC", "note": "In r²SCAN the guest has moved 1.3 Å off the site of the C that it replaces, so it isn't a plain substitution, and is more like an interstitial beside a vacancy.", "r²SCAN": 4.93, "HSE06": 5.35, "PBEsol": 5.65}, {"member": "diamond", "note": "In r²SCAN the guest has moved 0.5 Å off the site of the C that it replaces, so it isn't a plain substitution.", "r²SCAN": 1.48, "HSE06": 1.31, "PBEsol": 1.46}], "agreement": {"all methods": {"on_each_member's_sign": {"agree": 2, "disagree": 0}, "on_each_pair's_order": {"agree": 1, "disagree": 0}}, "HSE06 against r²SCAN": {"on_each_member's_sign": {"agree": 2, "disagree": 0}, "on_each_pair's_order": {"agree": 1, "disagree": 0}, "mean_difference": 0.125, "mean_absolute_difference_as_percent_of_the_mean_size": 9.2, "mean_absolute_difference_in_changes_between_members_as_percent_of_their_mean_size": 17.1}, "PBEsol against r²SCAN": {"on_each_member's_sign": {"agree": 2, "disagree": 0}, "on_each_pair's_order": {"agree": 1, "disagree": 0}, "mean_difference": 0.35, "mean_absolute_difference_as_percent_of_the_mean_size": 11.5, "mean_absolute_difference_in_changes_between_members_as_percent_of_their_mean_size": 21.4}}}, {"quantity": "the fall in the conductivity, as a mean over directions, at 300 K with 1e20 defects per cm³, in per cent", "methods_and_checks": ["Each value is from VASP's force constants in that method, our T-matrix for one defect, and phono3py's Boltzmann equation, with our own sum over the three lowest branches. HSE06 and PBEsol take part of their force constants from r²SCAN, so the three aren't independent. Scattering by free carriers is left out, and for dopants that give them the measured added resistivity is typically four times r²SCAN's. For other impurities r²SCAN's is typically off by a factor of 1.6, either way. Both missed our pass mark of 1.5. Defects nearly always lower the conductivity, so the tally of signs says little here."], "members": [{"member": "3C-SiC", "note": "In r²SCAN the guest has moved 1.3 Å off the site of the C that it replaces, so it isn't a plain substitution, and is more like an interstitial beside a vacancy.", "r²SCAN": 70.2, "HSE06": 73.4, "PBEsol": 72.3}, {"member": "diamond", "note": "In r²SCAN the guest has moved 0.5 Å off the site of the C that it replaces, so it isn't a plain substitution.", "r²SCAN": 76.9, "HSE06": 76.7, "PBEsol": 76.4}], "agreement": {"margin": 1.0, "all methods": {"on_each_member's_sign": {"agree": 2, "disagree": 0}, "on_each_pair's_order": {"agree": 1, "disagree": 0}}, "HSE06 against r²SCAN": {"on_each_member's_sign": {"agree": 2, "disagree": 0}, "on_each_pair's_order": {"agree": 1, "disagree": 0}, "mean_difference": 1.5, "mean_absolute_difference_as_percent_of_the_mean_size": 2.3, "mean_absolute_difference_in_changes_between_members_as_percent_of_their_mean_size": 50.7}, "PBEsol against r²SCAN": {"on_each_member's_sign": {"agree": 2, "disagree": 0}, "on_each_pair's_order": {"agree": 1, "disagree": 0}, "mean_difference": 0.8, "mean_absolute_difference_as_percent_of_the_mean_size": 1.8, "mean_absolute_difference_in_changes_between_members_as_percent_of_their_mean_size": 38.8}}}, {"quantity": "the guest's mean stiffness against being moved alone, as a change in per cent from that of the atom that it replaces", "methods_and_checks": ["Each value is from VASP's force constants in that method, our T-matrix for one defect, and phono3py's Boltzmann equation, with our own sum over the three lowest branches. HSE06 and PBEsol take part of their force constants from r²SCAN, so the three aren't independent. Scattering by free carriers is left out, and for dopants that give them the measured added resistivity is typically four times r²SCAN's. For other impurities r²SCAN's is typically off by a factor of 1.6, either way. Both missed our pass mark of 1.5."], "members": [{"member": "3C-SiC", "note": "In r²SCAN the guest has moved 1.3 Å off the site of the C that it replaces, so it isn't a plain substitution, and is more like an interstitial beside a vacancy.", "r²SCAN": -5.0, "HSE06": -7.0, "PBEsol": -1.0}, {"member": "diamond", "note": "In r²SCAN the guest has moved 0.5 Å off the site of the C that it replaces, so it isn't a plain substitution.", "r²SCAN": 4.0, "HSE06": 1.0, "PBEsol": 4.0}], "agreement": {"margin": 2.0, "all methods": {"on_each_member's_sign": {"agree": 0, "disagree": 0, "too_close_to_tell": 2}, "on_each_pair's_order": {"agree": 1, "disagree": 0}}, "HSE06 against r²SCAN": {"on_each_member's_sign": {"agree": 1, "disagree": 0, "too_close_to_tell": 1}, "on_each_pair's_order": {"agree": 1, "disagree": 0}, "mean_difference": -2.5, "mean_absolute_difference_as_percent_of_the_mean_size": 55.6, "mean_absolute_difference_in_changes_between_members_as_percent_of_their_mean_size": 11.1}, "PBEsol against r²SCAN": {"on_each_member's_sign": {"agree": 1, "disagree": 0, "too_close_to_tell": 1}, "on_each_pair's_order": {"agree": 1, "disagree": 0}, "mean_difference": 2.0, "mean_absolute_difference_as_percent_of_the_mean_size": 44.4, "mean_absolute_difference_in_changes_between_members_as_percent_of_their_mean_size": 44.4}}}]}